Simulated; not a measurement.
{"formula": "Zn3WN4", "space_group": "Pmn2_1", "property": "shifts of the vibrations at Γ with pressure", "method": {"name": "harmonic modes at Γ, from force constants by perturbation theory in r²SCAN, in cells with 2% less and more volume, with the shape and atoms relaxed", "program": "The DFT code, with our own scripts for the modes and their slopes", "known_error": "In our tests on 14 insulators without moments, half of 62 measured slopes, all under 10 cm⁻¹ per GPa, were met within 0.4, and nine in ten within 1.1."}, "notes": ["A Grüneisen parameter is −d ln ν/d ln V, and a slope is that times the frequency over the bulk modulus, both at zero pressure and 0 K.", "In our tests, two codes' Grüneisen parameters differed by up to 0.15 for lines above 170 cm⁻¹, and mostly by up to 0.4 for those from 90 to 150, and none under 90 was compared. For a line near 90 cm⁻¹ that pressure softens fast, they were −5.9 and −4.4.", "Polar modes are taken at their transverse frequencies.", "The values leave out spin–orbit coupling.", "The remaining notes are on the crystal's structure and ground state.", "The gap in r²SCAN is typically 20 to 30% too narrow, by our tests."], "values": {"highest_mode_slope_cm-1_per_GPa": 3.2, "highest_mode_gruneisen_parameter": 0.59, "least_gruneisen_parameter_of_modes_from_50_cm-1": -0.7, "modes": [{"frequency_cm-1": 103, "symmetry": "A2", "allowed_in": "Raman", "gruneisen_parameter": -0.7, "slope_cm-1_per_GPa": -0.5, "kinetic_energy_and_motion": "W 48%, Zn 42%"}, {"frequency_cm-1": 109, "symmetry": "A1", "allowed_in": "Raman and infrared", "gruneisen_parameter": -0.4, "slope_cm-1_per_GPa": -0.3, "kinetic_energy_and_motion": "Zn 60%, W 32%"}, {"frequency_cm-1": 109, "symmetry": "A2", "allowed_in": "Raman", "gruneisen_parameter": -0.3, "slope_cm-1_per_GPa": -0.2, "kinetic_energy_and_motion": "Zn 91%"}, {"frequency_cm-1": 127, "symmetry": "B2", "allowed_in": "Raman and infrared", "gruneisen_parameter": -0.2, "slope_cm-1_per_GPa": -0.2, "kinetic_energy_and_motion": "W 69%, Zn 23%"}, {"frequency_cm-1": 132, "symmetry": "A1", "allowed_in": "Raman and infrared", "gruneisen_parameter": 0.2, "slope_cm-1_per_GPa": 0.1, "kinetic_energy_and_motion": "Zn 61%, W 33%"}, {"frequency_cm-1": 135, "symmetry": "A2", "allowed_in": "Raman", "gruneisen_parameter": 0.7, "slope_cm-1_per_GPa": 0.6, "kinetic_energy_and_motion": "Zn 93%"}, {"frequency_cm-1": 137, "symmetry": "B2", "allowed_in": "Raman and infrared", "gruneisen_parameter": 0.8, "slope_cm-1_per_GPa": 0.7, "kinetic_energy_and_motion": "Zn 92%"}, {"frequency_cm-1": 142, "symmetry": "B1", "allowed_in": "Raman and infrared", "gruneisen_parameter": 0.2, "slope_cm-1_per_GPa": 0.2, "kinetic_energy_and_motion": "Zn 93%"}, {"frequency_cm-1": 150, "symmetry": "B1", "allowed_in": "Raman and infrared", "gruneisen_parameter": 0.5, "slope_cm-1_per_GPa": 0.4, "kinetic_energy_and_motion": "Zn 78%, W 18%"}, {"frequency_cm-1": 167, "symmetry": "B2", "allowed_in": "Raman and infrared", "gruneisen_parameter": 0.8, "slope_cm-1_per_GPa": 0.8, "kinetic_energy_and_motion": "Zn 78%, W 20%"}, {"frequency_cm-1": 170, "symmetry": "A1", "allowed_in": "Raman and infrared", "gruneisen_parameter": 0.98, "slope_cm-1_per_GPa": 1.0, "kinetic_energy_and_motion": "Zn 90%"}, {"frequency_cm-1": 171, "symmetry": "B1", "allowed_in": "Raman and infrared", "gruneisen_parameter": 0.87, "slope_cm-1_per_GPa": 0.9, "kinetic_energy_and_motion": "Zn 89%"}, {"frequency_cm-1": 173, "symmetry": "A2", "allowed_in": "Raman", "gruneisen_parameter": 0.9, "slope_cm-1_per_GPa": 1.0, "kinetic_energy_and_motion": "Zn 94%"}, {"frequency_cm-1": 176, "symmetry": "A1", "allowed_in": "Raman and infrared", "gruneisen_parameter": 0.79, "slope_cm-1_per_GPa": 0.9, "kinetic_energy_and_motion": "Zn 67%, W 30%"}, {"frequency_cm-1": 198, "symmetry": "B2", "allowed_in": "Raman and infrared", "gruneisen_parameter": 1.53, "slope_cm-1_per_GPa": 1.9, "kinetic_energy_and_motion": "Zn 84%"}, {"frequency_cm-1": 203, "symmetry": "A1", "allowed_in": "Raman and infrared", "gruneisen_parameter": 1.89, "slope_cm-1_per_GPa": 2.4, "kinetic_energy_and_motion": "Zn 85%"}, {"frequency_cm-1": 204, "symmetry": "A2", "allowed_in": "Raman", "gruneisen_parameter": 1.39, "slope_cm-1_per_GPa": 1.8, "kinetic_energy_and_motion": "Zn 55%, W 38%"}, {"frequency_cm-1": 217, "symmetry": "B2", "allowed_in": "Raman and infrared", "gruneisen_parameter": 1.27, "slope_cm-1_per_GPa": 1.7, "kinetic_energy_and_motion": "Zn 80%, W 17%"}, {"frequency_cm-1": 219, "symmetry": "B1", "allowed_in": "Raman and infrared", "gruneisen_parameter": 1.89, "slope_cm-1_per_GPa": 2.5, "kinetic_energy_and_motion": "Zn 77%, W 21%"}, {"frequency_cm-1": 225, "symmetry": "A1", "allowed_in": "Raman and infrared", "gruneisen_parameter": 1.8, "slope_cm-1_per_GPa": 2.5, "kinetic_energy_and_motion": "Zn 76%, W 21%"}, {"frequency_cm-1": 231, "symmetry": "B2", "allowed_in": "Raman and infrared", "gruneisen_parameter": 1.58, "slope_cm-1_per_GPa": 2.3, "kinetic_energy_and_motion": "Zn 83%, W 15%"}, {"frequency_cm-1": 408, "symmetry": "A2", "allowed_in": "Raman", "gruneisen_parameter": 2.28, "slope_cm-1_per_GPa": 5.7, "kinetic_energy_and_motion": "N 91%"}, {"frequency_cm-1": 417, "symmetry": "A1", "allowed_in": "Raman and infrared", "gruneisen_parameter": 2.01, "slope_cm-1_per_GPa": 5.2, "kinetic_energy_and_motion": "N 93%"}, {"frequency_cm-1": 436, "symmetry": "B2", "allowed_in": "Raman and infrared", "gruneisen_parameter": 1.98, "slope_cm-1_per_GPa": 5.3, "kinetic_energy_and_motion": "N 95%"}, {"frequency_cm-1": 439, "symmetry": "A2", "allowed_in": "Raman", "gruneisen_parameter": 2.06, "slope_cm-1_per_GPa": 5.6, "kinetic_energy_and_motion": "N 93%"}, {"frequency_cm-1": 444, "symmetry": "B1", "allowed_in": "Raman and infrared", "gruneisen_parameter": 1.59, "slope_cm-1_per_GPa": 4.4, "kinetic_energy_and_motion": "N 91%"}, {"frequency_cm-1": 447, "symmetry": "A1", "allowed_in": "Raman and infrared", "gruneisen_parameter": 1.73, "slope_cm-1_per_GPa": 4.8, "kinetic_energy_and_motion": "N 90%"}, {"frequency_cm-1": 450, "symmetry": "B2", "allowed_in": "Raman and infrared", "gruneisen_parameter": 1.52, "slope_cm-1_per_GPa": 4.2, "kinetic_energy_and_motion": "N 91%"}, {"frequency_cm-1": 452, "symmetry": "B1", "allowed_in": "Raman and infrared", "gruneisen_parameter": 2.13, "slope_cm-1_per_GPa": 5.9, "kinetic_energy_and_motion": "N 93%"}, {"frequency_cm-1": 485, "symmetry": "B1", "allowed_in": "Raman and infrared", "gruneisen_parameter": 1.64, "slope_cm-1_per_GPa": 4.9, "kinetic_energy_and_motion": "N 100%"}, {"frequency_cm-1": 488, "symmetry": "A2", "allowed_in": "Raman", "gruneisen_parameter": 1.53, "slope_cm-1_per_GPa": 4.6, "kinetic_energy_and_motion": "N 95%"}, {"frequency_cm-1": 503, "symmetry": "A1", "allowed_in": "Raman and infrared", "gruneisen_parameter": 1.56, "slope_cm-1_per_GPa": 4.8, "kinetic_energy_and_motion": "N 97%"}, {"frequency_cm-1": 515, "symmetry": "B2", "allowed_in": "Raman and infrared", "gruneisen_parameter": 1.5, "slope_cm-1_per_GPa": 4.8, "kinetic_energy_and_motion": "N 96%"}, {"frequency_cm-1": 523, "symmetry": "A2", "allowed_in": "Raman", "gruneisen_parameter": 1.46, "slope_cm-1_per_GPa": 4.7, "kinetic_energy_and_motion": "N 96%"}, {"frequency_cm-1": 526, "symmetry": "A1", "allowed_in": "Raman and infrared", "gruneisen_parameter": 1.44, "slope_cm-1_per_GPa": 4.7, "kinetic_energy_and_motion": "N 99%"}, {"frequency_cm-1": 529, "symmetry": "B2", "allowed_in": "Raman and infrared", "gruneisen_parameter": 1.44, "slope_cm-1_per_GPa": 4.7, "kinetic_energy_and_motion": "N 97%"}, {"frequency_cm-1": 532, "symmetry": "B1", "allowed_in": "Raman and infrared", "gruneisen_parameter": 1.42, "slope_cm-1_per_GPa": 4.7, "kinetic_energy_and_motion": "N 96%"}, {"frequency_cm-1": 694, "symmetry": "B1", "allowed_in": "Raman and infrared", "gruneisen_parameter": 1.02, "slope_cm-1_per_GPa": 4.3, "kinetic_energy_and_motion": "N 91%; stretches W–N"}, {"frequency_cm-1": 716, "symmetry": "A1", "allowed_in": "Raman and infrared", "gruneisen_parameter": 0.97, "slope_cm-1_per_GPa": 4.3, "kinetic_energy_and_motion": "N 91%; stretches W–N"}, {"frequency_cm-1": 729, "symmetry": "A1", "allowed_in": "Raman and infrared", "gruneisen_parameter": 0.93, "slope_cm-1_per_GPa": 4.2, "kinetic_energy_and_motion": "N 92%; stretches W–N"}, {"frequency_cm-1": 744, "symmetry": "A2", "allowed_in": "Raman", "gruneisen_parameter": 0.89, "slope_cm-1_per_GPa": 4.1, "kinetic_energy_and_motion": "N 91%; stretches W–N"}, {"frequency_cm-1": 756, "symmetry": "B2", "allowed_in": "Raman and infrared", "gruneisen_parameter": 0.87, "slope_cm-1_per_GPa": 4.1, "kinetic_energy_and_motion": "N 92%; stretches W–N"}, {"frequency_cm-1": 766, "symmetry": "B2", "allowed_in": "Raman and infrared", "gruneisen_parameter": 0.88, "slope_cm-1_per_GPa": 4.1, "kinetic_energy_and_motion": "N 92%; stretches W–N"}, {"frequency_cm-1": 886, "symmetry": "B2", "allowed_in": "Raman and infrared", "gruneisen_parameter": 0.59, "slope_cm-1_per_GPa": 3.2, "kinetic_energy_and_motion": "N 100%; stretches W–N"}, {"frequency_cm-1": 889, "symmetry": "A1", "allowed_in": "Raman and infrared", "gruneisen_parameter": 0.59, "slope_cm-1_per_GPa": 3.2, "kinetic_energy_and_motion": "N 100%; stretches W–N"}], "bulk_modulus_GPa": 162, "percent_change_of_axes_for_1_percent_of_volume": {"a": 0.33, "b": 0.34, "c": 0.32}}, "structure": {"cell": {"a": 6.514, "b": 5.634, "c": 5.309}, "sites": [["Zn", "2a", 0, 0.1676, 0], ["Zn", "4b", 0.2487, 0.3324, 0.4993], ["W", "2a", 0, 0.83, 0.5], ["N", "2a", 0, 0.1433, 0.6163], ["N", "2a", 0, 0.8292, 0.1498], ["N", "4b", 0.2366, 0.6735, 0.6159]], "relaxed_in": "r²SCAN", "starting_structure": "a calculated one from the Materials Project"}, "ground_state": {"method": "r²SCAN", "program": "dft", "energy_above_hull_meV_per_atom": 0, "magnetic_order": "none"}, "notes_on_the_results": {"notes": ["A separate calculation of its harmonic spectrum, by frozen waves, found no imaginary mode at its own wavevectors."]}, "run_times": {"this_property": ["r²SCAN relaxation in a fixed cell, 6 runs (16 atoms, 200 k-points): from 13 s (2 steps) to 25 s (5 steps) on 16 vCPUs (AMD EPYC), summing to 1.9 min.", "r²SCAN DFPT Γ-point phonons with their ground state, 3 runs (16 atoms, 48 k-points): 29 to 32 s each on 16 vCPUs, summing to 93 s.", "Together these used 54 vCPU-minutes."]}}